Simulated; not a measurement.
{"formula": "HfGe2", "space_group": "P6_222", "property": "relaxed structure and formation energy", "method": {"name": "r²SCAN", "program": "dft", "known_error": "On alloys and other crystals with few anions or none in our tests, it missed measured formation enthalpies by 0.05 eV per atom and volumes by 1.5% on average. Its competing phases and elements may have used one too. Put on one zero, their energies agreed within 0.13 meV per atom in nine of ten, but about one magnetic run in fifty ended in another state."}, "notes": ["A learned potential took the relaxation's first steps, and DFT finished it. No distortion of lower symmetry was looked for, except any that an order of spins or orbitals brings, so the crystal may be unstable against one.", "The values with spin–orbit coupling rest on a further run, with no atom moved. All the others leave it out.", "The hull is built from a list of measured and predicted phases of these elements, in the same method. Most of those were relaxed by a learned potential and then loosely by DFT, which in a few left the potential's cell as it was.", "In our tests the cohesive energies of 22 transition metals missed by 0.4 eV per atom on average, and a compound carries its elements' errors in proportion.", "The states at the Fermi level are averaged over about 0.1 eV.", "The formation energy is relative to hcp Hf and diamond Ge."], "values": {"formation_energy_eV_per_atom": -0.416, "energy_above_hull_meV_per_atom": 64, "cohesive_energy_eV_per_atom": 5.12, "band_gap_eV": 0.0, "states_at_fermi_level_per_eV_per_atom": 0.33, "unenhanced_sommerfeld_coefficient_mJ_per_K2_per_mol_of_atoms": 0.79, "density_g_per_cm3": 10.19, "volume_Å3_per_atom": 17.58, "magnetic_order": "none", "formation_energy_with_spin_orbit_eV_per_atom": -0.415, "band_gap_with_spin_orbit_eV": 0.0, "states_at_fermi_level_with_spin_orbit_per_eV_per_atom": 0.34, "dimensions_of_bonding": 3, "is_polar": false, "nearest_neighbours_Å": {"Ge–Ge": 2.75, "Hf–Ge": 2.77}, "neighbours": {"Hf": "10 Ge (4 at 2.77, 4 at 2.94 and 2 at 2.97 Å) and 4 Hf at 3.46 Å", "Ge": "5 Ge (2 at 2.75, 1 at 2.91 and 2 at 2.97 Å) and 5 Hf (2 at 2.77, 2 at 2.94 and 1 at 2.97 Å)"}, "lowest_mixture_of_other_formulas": [{"formula": "HfGe", "space_group": "Pnma", "share_of_atoms": 0.667, "formation_energy_eV_per_atom": -0.69, "structure_is_by_analogy": true}, {"formula": "Ge", "share_of_atoms": 0.333}], "energy_above_that_mixture_meV_per_atom": 44}, "measured": ["Measured on HfGe2 (Cmcm): band gap 0 eV (a metal, no gap).", "Measured on HfGe2 (Cmcm): volume 18.03 Å³/atom (diffraction)."], "structure": {"cell": {"a": 5.103, "c": 7.015}, "sites": [["Hf", "3c", 0.5, 0, 0], ["Ge", "6i", 0.1644, 0.3288, 0]], "relaxed_in": "r²SCAN", "before_relaxation": {"source": "a calculated one from the Alexandria database", "space_group": "P6_222", "cell": {"a": 5.134, "c": 7.061}, "sites": [["Hf", "3c", 0.5, 0, 0], ["Ge", "6i", 0.1652, 0.3304, 0]]}}, "notes_on_the_results": {"notes": ["The crystal lies 64 meV per atom above another structure of this formula, a measured one (COD 2310673) in space group Cmcm. That structure has a formation energy of −0.479 eV per atom and 17.8 Å³ per atom, and is listed with 6 atoms in its primitive cell. On its own mesh of k-points, that structure's gap is zero in r²SCAN.", "The relaxed crystal is itself among the listed phases, one built by analogy with a form of HfSn₂.", "No lower state came from starting with parallel spins."]}, "run_times": {"relaxation_and_ground_state": ["The learned potential PET-MAD, first guess at the structure, which DFT may not use (9 atoms): 9 s on 4 vCPUs (Intel Xeon).", "r²SCAN single point, 5 runs (9 atoms): from 11 s (245 k-points, light settings) to 22 s (100 k-points, spin-polarised) on 4 vCPUs (AMD EPYC), summing to 88 s.", "r²SCAN relaxation (9 atoms, 294 k-points, 5 steps): 28 s on 4 vCPUs (AMD EPYC).", "r²SCAN relaxation (9 atoms, 700 k-points, 5 steps): 15 s on 16 vCPUs (AMD EPYC).", "r²SCAN single point with band energies (9 atoms, 384 k-points, bands at 146 k-points): 16 s on 16 vCPUs (AMD EPYC).", "r²SCAN single point with density of states (9 atoms, 144 k-points, 1,152-point k-mesh for the density of states): 29 s on 4 vCPUs (AMD EPYC).", "r²SCAN+SOC single point with density of states (9 atoms, 144 k-points, 1,152-point k-mesh for the density of states): 40 s on 16 vCPUs (AMD EPYC).", "Together these used 29 vCPU-minutes."]}}